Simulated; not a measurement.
{"formula": "Rb4Tb3NpS8", "space_group": "R-3m", "property": "refractive index and optical absorption", "method": {"name": "r²SCAN+rVV10 by independent particles, moved to HSE06's gap, without excitons, local fields, phonons or spin–orbit coupling", "program": "our DFT code", "known_error": "We have no test on magnets or with 4f electrons held in the core, and in our tests on 54 other crystals with direct gaps over 1.2 eV, it missed the refractive index measured below the gap by 3% on average."}, "notes": ["Spin–orbit coupling, which is left out, splits a partly filled f shell, and may change the gap and this spectrum markedly.", "The onsets share the error of HSE06's gap. We have no test on such magnets, and in our tests on four magnetic dioxides of actinides HSE06 missed the measured gap by 0.3 eV on average.", "The remaining notes are on the crystal's structure and ground state.", "Tb is calculated as trivalent, with its 4f electrons held in the core, so their moment and levels are left out. Its PAW file is pslibrary's, regenerated with an added f projector that was set by agreement with VASP.", "A partly filled 5f shell has several states in r²SCAN, and a calculation can end in one that is up to 0.1 eV per atom above the lowest, with another gap and another ranking of the magnetic orders.", "The ground state's moments on neptunium are the spins alone, without the orbital moments that spin–orbit coupling brings. The real moments on neptunium, and their order, may be quite different, or they may vanish.", "r²SCAN puts the filled 5f levels of neptunium too high and the empty ones too low, so the real gap may be much wider than r²SCAN's.", "With spin–orbit coupling a gap in r²SCAN+rVV10 is usually too narrow, so it needn't be nearer the real one than the gap without.", "The ground state's values with spin–orbit coupling are our DFT code's without it, plus the changes that VASP finds in r²SCAN, since our DFT code can't add it with our PAW files that hold 4f electrons in the core.", "r²SCAN+rVV10 can choose the wrong magnetic order, or give one to a crystal that really has none."], "caution": "Some of these results are doubtful; see the notes after them.", "values": {"refractive_index_at_long_wavelengths": 2.19, "electronic_permittivity": 4.8, "refractive_index_at_589_nm": 2.4, "refractive_index_at_589_nm_by_polarisation": {"across c": 2.52, "along c": 2.15}, "birefringence_at_long_wavelengths": 0.179, "birefringence_at_589_nm": 0.37, "abbe_number": null, "onset_of_direct_absorption_at_1_per_μm_eV": 1.88, "onset_above_band_gap_eV": 0.05, "onset_of_direct_absorption_at_10_per_μm_eV": 4.27, "direct_absorption_at_589_nm_per_μm": 3.4, "efficiency_of_an_ideal_solar_cell_0.5_μm_thick_by_direct_absorption_percent": 24.2}, "structure": {"cell": {"a": 8.174, "c": 22.815}, "sites": [["Rb", "3a", 0, 0, 0], ["Rb", "9e", 0.5, 0, 0], ["Tb", "9d", 0.5, 0, 0.5], ["Np", "3b", 0, 0, 0.5], ["S", "6c", 0, 0, 0.2315], ["S", "18h", 0.1641, 0.8359, 0.1016]], "relaxed_in": "r²SCAN+rVV10", "starting_structure": "a calculated one from the Alexandria database"}, "ground_state": {"method": "r²SCAN+rVV10", "program": "our DFT code", "energy_above_hull_meV_per_atom": 1, "magnetic_order_without_4f_moments": "ferromagnetic", "kind_of_order_is_decided_in_this_method": false}, "notes_on_the_results": {"notes": ["Every transition is moved up by 0.94 eV, which makes the least direct gap 1.83 eV, as in HSE06. That is also its band gap. The calculated cell is nearly 4 copies of a smaller one, whose bands it folds together, so the least direct gap here may be an indirect gap of that smaller cell.", "The transition across r²SCAN+rVV10's least direct gap, at Γ in this cell's folded zone, is weak: its Kane energy 2|p|²/m is 0.31 eV, as a mean over polarisations (0.46 across c and 0.00 along c). Several states lie at each end, and the Kane energy is summed over those at one end. The first transition at that point whose mean Kane energy is 1 eV or more lies 1.40 eV higher.", "Some polarisation reaches 1 per μm at 1.86 eV, and at 3.97 eV all of them do, a spread of 2.11 eV. By axis, it is first reached at 1.86 eV across c and 3.97 eV along c.", "Up to 9 eV, the mean ε₂, smoothed by 0.1 eV, has peaks of 1.2 at 2.5 eV, 0.87 at 3.3 eV, 5.2 at 5.2 eV and 6.8 at 8.5 eV.", "Light of 589 nm lies above the direct gap, so the index there is the real part of a complex one, which we haven't tested and which can change fast with the wavelength. The mean index doesn't rise from 656 nm to 486, where it is 2.41 and 2.26, so it has no Abbe number.", "Sunlight (AM1.5G) offers 18.9 mA/cm² above the band gap of 1.83 eV, of which a film 500 nm thick on a mirror, with no reflection at its front, absorbs 17.2. With only the radiative loss of a perfect absorber with that gap, a film's efficiency would be 24.2%. That is as uncertain as the absorption near the edge.", "The shift exceeds the gap that it corrects, so the strength of the absorption near the edge is uncertain. Where that absorption is strong, the index is uncertain too, even at long wavelengths. In a magnet one shift for all transitions is crude, and those within an ion's own shell, which colour many such crystals, are missing. With Np, spin–orbit coupling could lower the edge by anything from almost nothing to about 1.2 eV, and no value from this spectrum is corrected for that. If p, d or f levels of Np form a band edge, spin–orbit coupling mixes them, which can brighten a weak or forbidden transition, though not one that parity forbids, and can shrink the spread between polarisations. The 4f electrons of Tb are held in the core, so every transition from or to them is missing, and the real crystal can absorb light below these onsets. r²SCAN+rVV10 misplaces the f levels of Np, so the transitions from or to them are unreliable.", "The remaining notes are on the crystal's structure and ground state.", "The magnetic order is undecided, since the lowest states are too close to rank with confidence.", "The magnetic order is in doubt, since the runs that ranked the orders may have filled the orbitals differently.", "The ground state's band edges weren't searched for again with spin–orbit coupling, so its gap with that may be too wide."]}, "run_times": {"this_property": ["Our DFT code, HSE06 single point with band energies, 2 runs (16 atoms, 16 k-points, bands at 2 k-points, spin-polarised): 4.1 to 7.0 min each on 16 vCPUs (Intel Xeon).", "Our DFT code, PBEsol+U single point, 3 runs (16 atoms, 9 k-points, spin-polarised): 12 to 72 s each on 4 vCPUs (Intel Xeon), summing to 2.1 min.", "Our DFT code, PBEsol+U search for the lowest filling of the orbitals (16 atoms, 9 k-points, spin-polarised, light settings): 16 s on 4 vCPUs (Intel Xeon).", "Our DFT code, r²SCAN+rVV10 single point with independent-particle optics, 2 runs (16 atoms, 108 k-points, spin-polarised): 62 s (1 k-point for the optics, 52 empty bands) and 13 min (106 empty bands, k·p interpolation between the k-points) on 16 vCPUs (Intel Xeon).", "Together these used 6.8 vCPU-hours."]}}